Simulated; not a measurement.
{"formula": "RuSb2", "space_group": "Pnnm", "property": "relaxed structure and ground state", "method": {"name": "PBE", "program": "dft", "in_general": "The crystal is relaxed with density functional theory in a plane-wave PAW code, using PBE, a GGA functional, with spin. DFT starts from a learned potential's guess (PET-MAD or PET-OMat) where that lies near the starting structure, and from the starting structure too where the guess goes far. A few collinear magnetic orders are tried wherever a moment survives, and the relaxation keeps the starting symmetry unless such an order lowers it. All this is at 0 K, for perfectly ordered crystals, without zero-point energy, spin–orbit coupling, a Hubbard U or long-range dispersion forces."}, "structure": {"cell": {"a": 6.023, "b": 6.748, "c": 3.226}, "sites": [["Ru", "2a", 0, 0, 0], ["Sb", "4g", 0.1823, 0.3577, 0]], "relaxed_in": "PBE", "starting_structure": "a measured one from the Crystallography Open Database", "before_relaxation": {"space_group": "Pnnm", "cell": {"a": 5.951, "b": 6.674, "c": 3.179}, "sites": [["Ru", "2a", 0, 0, 0], ["Sb", "4g", 0.1812, 0.359, 0]]}}, "values": {"volume_Å3_per_atom": 21.85, "density_g_per_cm3": 8.73, "formation_energy_eV_per_atom": -0.222, "band_gap_eV": 0.0, "magnetic_order": "none"}, "measured": ["Measured at an unlisted temperature: a = 5.951 Å, b = 6.674 Å and c = 3.179 Å (Acta Chemica Scandinavica A 31, 253, 1977; COD 9009915). The relaxed volume is 3.9% larger. In the measured cell, the relaxed fractional coordinates put every atom within 0.02 Å of its measured place."], "notes_on_the_results": {"notes": ["Relaxed RuSb₂: space group Pnnm, 6 atoms in the primitive cell, 21.85 Å³ per atom, 8.73 g/cm³", "Neighbours: Ru has 6 Sb (2 at 2.65 and 4 at 2.68 Å) and 2 Ru at 3.23 Å. Sb has 3 Ru (1 at 2.65 and 2 at 2.68 Å) and 3 Sb (1 at 2.92 and 2 at 3.23 Å).", "Formation energy: −0.222 eV per atom, from hcp Ru (space group P6_3/mmc) and rhombohedral Sb (space group R-3m).", "Magnetism: no moments. No lower state came from starting with parallel spins.", "Band gap (PBE): none, or under 0.05 eV, as the valence and conduction bands touch or nearly do. They are at most 0.03 eV apart, and the search goes no further. The density of states at the Fermi level, averaged over about 0.1 eV, is 0.03 per eV per atom."]}, "run_times": {"this_calculation": ["PBE single point, 6 runs (6 atoms): from 4 s (270 k-points, light settings) to 12 s (270 k-points, spin-polarised, light settings) on 4 vCPUs, summing to 44 s.", "PBE relaxation (6 atoms, 160 k-points, 7 steps): 19 s on 4 vCPUs (AMD EPYC).", "PBE single point with band energies, 3 runs (6 atoms, 168 k-points): from 3 s (bands at 18 k-points) to 16 s (bands at 168 k-points) on 4 vCPUs, summing to 22 s.", "PBE single point with band energies (6 atoms, 168 k-points, bands at 923 k-points): 16 s on 16 vCPUs (AMD EPYC).", "Together these used 9.9 vCPU-minutes."]}}